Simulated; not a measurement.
{"film": "amorphous In–Ga–Zn oxide (In:Ga:Zn = 1:3:6)", "defect": "two H in an oxygen vacancy", "series": "Pairs of H in oxygen vacancies in amorphous In–Ga–Zn oxide (In:Ga:Zn = 1:3:6), from site to site", "method": "Plane-wave PAW DFT in our DFT code, at the one k-point (¼, ¼, ¼) and at the film's own fixed lattice. r²SCAN found the structures, with the middle of a smooth cutoff at 330 eV in the searches and then at 540 eV. HSE06, DD-PBE0 and HISS are single points at those structures, at 510 eV. DD-PBE0 has 1/ε∞ = 0.288 of exact exchange, by the film's calculated ε∞, and HISS is a double range-separated hybrid. An even number of electrons was relaxed without spin, and then tested for a lower magnetic state in r²SCAN, but in the hybrids only at saddles with a narrow gap. \"HSE06, relaxed\" is no single point, but has each structure converged again in HSE06. At each charge DFT relaxed starting structures about the site, and for a full shell that stayed there a learned potential proposed more. The lowest form at the site was taken, which needn't be the lowest in the cell. Where hops were searched, it then settled, step by step, into any lower minimum that it reaches with its electrons kept, either over less than 0.2 eV or, if that minimum is no hop away, by a way no higher than its lowest hop. Values are for the settled form unless they say otherwise. At charge 0 only forms with both H on metals were searched, and others may lie lower. At +2, which was searched less widely, the pair is H₂, or one H on metal with a hydroxyl near it. A formation energy has the Fermi level at the conduction edge, counts O from ½O₂ and H from ½H₂ at rest, and has Kumagai and Oba's correction for a charge's images. A level (q/q′) is the Fermi level at which those charges tie. Levels are counted from the same method's conduction edge in the perfect cell, with its atoms at rest, so a negative one is in the gap and a positive one in the band. That edge is at Γ, from a 2×2×2 mesh. Electrons that spread over more than a quarter of the atoms are the band's, and give no value. Atoms' shares and charges, lengths and harmonic wavenumbers are r²SCAN's. A free energy adds the ideal gas and three modes for each atom that comes or goes, and no other change in the film's vibrations or edges. To see whether the glass itself had relaxed, each full shell's form was undone, with any missing O put back in the best of up to 25 holes. A form one hop away wasn't, and may include such a gain. It's the end of one of the lowest few hops, and others may end lower. In, Ga and Zn count as bonded to O within 2.65, 2.35 and 2.5 Å, and to H within 2.45, 2.2 and 2.25. A bond to O is broken or made if it passes that by 0.15 Å on both sides. Coordinates are in Å from the O, the vacant site, the H or the middle of two H.", "film's_making": "The film is modelled by 8 cubic, periodic and stoichiometric cells of 154 atoms, with no surface and no hydrogen of their own. A learned potential cooled each from a melt, at 10 K/ps from 1,900 to 700 K, at no pressure. r²SCAN relaxed the cells to zero pressure, though a cube keeps a shear stress of about 1 GPa, and aged them: it put a vacancy (neutral, and +2) or a proton at each O, or a hydride beside each metal atom, relaxed, undid that and relaxed again, and kept any form that was over 0.04 eV lower with no O–O or metal–metal bond. A wider search can still find lower ones. A sputtered or ALD film isn't made so, and its structure may differ.", "known_errors": "At 34 sites r²SCAN's search was repeated with twice the effort and another seed. Of their 60 forms, 49 kept their energy within 0.05 eV. Seven came out lower, by up to 0.4 eV (about 30% of r²SCAN's gap), and four higher, by up to 0.75. Forms in five compositions were relaxed again in cells eight times as large, in r²SCAN at the lower cutoff and with no new search. Some bare vacancies then gave their electrons to the band, and fell by 0.4 to 1.5 eV (30% of r²SCAN's gap or more), so the small cell can hold forms that a film wouldn't. They were all three neutral ones whose filled level lay within 0.3 eV of the conduction edge, three of 13 from there to 0.7, and seven of nine at +1 within 0.6, but none of 13 deeper forms. With electrons kept at the defect, 39 levels moved by 0.05 eV (root mean square; 4% of that gap), and 81 formation energies by 0.06, but 20 others, in which more than five atoms move over 0.5 Å, by 0.18 (15%). At the same structures, 16 r²SCAN levels differed in VASP by 0.04 eV, and 40 formation energies by 0.07 (root mean squares; 3 and 5% of the gap). From each method's conduction edge, 29 levels lay on average 0.57 eV higher in r²SCAN than in the RPA with G₀W₀'s edge, and 0.40 higher in HSE06 (19 and 14% of G₀W₀'s gap). DD-PBE0's and HISS's differed from the RPA's by 2 and 5% of it (root mean squares), though their gaps are 17% wider.", "lab_check": "We found no measured thermodynamic level or formation energy of this defect in an amorphous film, so those and their trends with composition are unchecked. HSE06's gap of amorphous InGaZnO₄ is 21% under measured ones, and DD-PBE0's and HISS's are 8 to 9% over.", "cell": {"atoms": "In7 Ga21 Zn42 O84", "side_Å": 12.53, "film's_density_g/cm³": 5.44}, "site": "cell 1, site 139 (InGaZn), an O that was chosen at random, apart from its cell's others", "that_O_in_the_perfect_film": {"its_metals_(and_how_many_O_each_has)": "Ga at 1.83 Å (4 O), Zn at 2.04 Å (4 O), In at 2.13 Å (5 O)", "Bader_charge_e": -1.27, "electron's_potential_energy_over_the_mean_at_O_eV": 0.09, "atoms_within_3.5_Å_xyz": "O 0.00 0.00 0.00; Ga 1.73 0.55 0.22; Zn -0.56 -1.95 -0.11; In -1.74 0.43 1.16; O 0.63 -2.52 1.28; O -1.91 1.14 -1.96; O 1.92 1.16 2.00; O -2.39 -1.66 0.90; O 3.12 -0.52 -0.33; O -0.99 -0.32 3.01; Zn 0.25 1.17 3.15; O 2.56 2.17 -0.40; O -1.38 2.35 2.09"}, "cell's_gap_eV": {"r²SCAN": 1.19, "HSE06": 2.36, "DD-PBE0": 3.43, "HISS": 3.23, "HSE06, relaxed": 2.4}, "calculated_static_permittivity_in_the_correction": 11.7, "charges": [{"charge": "+2", "starting_structures": "31, of which 2 went to another place or bonding", "hydrogen_is": "one H on metal and a hydroxyl", "hydrogen": [{"nearest_O_Å": 0.976, "next_O_Å": 2.44, "between_those_O_Å": 2.59, "nearest_O's_metals": "Ga at 2.06 Å (5 O), Zn at 2.07 Å (4 O), In at 2.36 Å (5 O)", "other_H_Å": 1.697, "Bader_charge_e": 0.55}, {"nearest_O_Å": 2.646, "its_metals": "Ga at 1.57 Å (3 O)", "other_H_Å": 1.697, "Bader_charge_e": -0.41}], "from_the_chosen_site_Å": 1.45, "film's_change": {"furthest_move": "Zn by 0.64 Å", "move_over_0.5_Å": "2 Zn, 2 O and 1 In", "bonds_broken": "2 Zn–O", "bonds_made": "2 Zn–O"}, "atoms_within_3.5_Å_xyz": "H 0.05 0.39 -0.75; H -0.05 -0.39 0.75; O -0.04 1.05 -1.47; Ga 1.39 -0.06 1.29; O -2.36 0.07 -0.89; Ga -1.81 1.86 -0.79; O 2.26 1.52 0.71; Zn 1.29 2.46 -0.74; O -0.95 2.73 0.61; O 2.69 -1.23 0.68; In -1.38 -0.48 -2.67; O 1.38 0.28 3.08; O -0.72 -2.38 -2.31", "H's_wavenumbers_cm⁻¹": [3523, 1849, 1018, 830, 707, 595], "formation_energy_eV": {"r²SCAN": 2.9, "HSE06": 3.21, "DD-PBE0": 4.1, "HISS": 4.0, "HSE06, relaxed": 3.26}, "of_which_the_images'_correction_in_r²SCAN_eV": 0.47, "to_add_for_a_free_energy_eV": {"for its O, against 0.2 bar of O₂": {"100 °C": -0.38}, "for its H, against 0.05 bar of H₂": {"100 °C": 0.76}, "note": "Those two gases can't be in equilibrium together. In H₂, water sets a far lower potential for O, which wasn't calculated."}}, {"charge": "+1", "starting_structures": "2, of which 1 trapped their charge elsewhere in the film and 1 gave electrons to the conduction band", "no_form": "r²SCAN found none here, and the hybrids weren't tried."}, {"charge": "0", "starting_structures": "34", "hydrogen_is": "two H on metals", "hydrogen": [{"nearest_O_Å": 2.723, "its_metals": "Ga at 1.53 Å (3 O)", "other_H_Å": 2.009, "Bader_charge_e": -0.37}, {"nearest_O_Å": 2.61, "its_metals": "Zn at 1.72 Å (3 O), In at 1.83 Å (4 O)", "other_H_Å": 2.009, "Bader_charge_e": -0.39}], "from_the_chosen_site_Å": 0.49, "film's_change": {"furthest_move": "Zn by 0.72 Å", "move_over_0.5_Å": "1 Zn", "bonds_broken": "1 Zn–O", "bonds_made": "1 Zn–O"}, "atoms_within_3.5_Å_xyz": "H 0.76 0.55 -0.36; H -0.76 -0.55 0.36; Ga 1.99 0.67 0.54; Zn -0.81 -2.26 0.45; In -1.87 0.07 1.69; O -1.84 0.94 -1.54; O 1.87 0.83 2.37; O 0.59 -2.69 1.67; In -0.62 0.35 -3.15; Ga -1.12 2.67 -1.47; O 0.35 2.18 -2.50; O -0.10 -1.63 -2.91; O 3.34 -0.52 0.09; O -0.45 3.43 0.08", "H's_wavenumbers_cm⁻¹": [2071, 1416, 1223, 664, 552, 484], "formation_energy_eV": {"r²SCAN": 3.36, "HSE06": 3.19, "DD-PBE0": 3.15, "HISS": 3.21, "HSE06, relaxed": 3.18}, "to_add_for_a_free_energy_eV": {"for its O, against 0.2 bar of O₂": {"100 °C": -0.38}, "for its H, against 0.05 bar of H₂": {"100 °C": 0.62, "250 °C": 0.86}, "note": "Those two gases can't be in equilibrium together. In H₂, water sets a far lower potential for O, which wasn't calculated."}}], "level_(+2/0)_from_the_conduction_edge_eV": {"r²SCAN": 0.23, "HSE06": -0.01, "DD-PBE0": -0.47, "HISS": -0.4, "HSE06, relaxed": -0.04}, "stable_charge_at_the_conduction_edge,_before_any_hop": {"r²SCAN": "+2", "HSE06": "0", "DD-PBE0": "0", "HISS": "0", "HSE06, relaxed": "0"}, "those_methods_agree_on_it": false, "formation_energy_of_this_site's_vacancy_with_no_H,_before_any_settling_elsewhere,_by_charge_eV": {"+2": {"r²SCAN": 3.58, "HSE06": 3.8, "DD-PBE0": 4.7, "HISS": 4.6, "HSE06, relaxed": 3.85}, "0": {"r²SCAN": 3.96, "HSE06": 3.84, "DD-PBE0": 3.92, "HISS": 4.27, "HSE06, relaxed": 3.83}}, "energy_of_filling_it_from_H₂,_for_each_H,_with_electrons_at_the_conduction_edge_eV": {"from charge 0 to 0": {"r²SCAN": -0.3, "HSE06": -0.32, "DD-PBE0": -0.38, "HISS": -0.53, "HSE06, relaxed": -0.32}, "from charge +2 to 0": {"r²SCAN": -0.11, "HSE06": -0.3, "DD-PBE0": -0.77, "HISS": -0.7, "HSE06, relaxed": -0.33}}, "repeats": [{"method": "Exact exchange with RPA correlation in our DFT code, on r²SCAN's orbitals, with a screening cutoff of 200 eV and at the same k-point and structures. The program warns of so coarse a mesh, but in one InGaZnO₄ cell a 2×2×2 one moved a level and two barriers by under 0.01 eV (about 1% of a barrier). The gap and the edge are G₀W₀'s, on r²SCAN, with a 2×2×2 mesh and a screening cutoff of 100 eV, and the images' correction is r²SCAN's.", "cell's_gap_eV": 2.9, "level_(+2/0)_from_the_conduction_edge_eV": -0.48}], "note_on_the_runs": "A run of rough relaxations has up to four, with the time of all and the steps of the longest.", "run_times": ["rough r²SCAN relaxations of a search, in our DFT code, 25 runs (154 to 155 atoms): 40 to 510 s each on 8 vCPUs (AMD EPYC, Intel Xeon).", "relaxations with a learned potential, and not DFT, 2 runs (155 atoms): 4 to 6 s each on one shared H100.", "r²SCAN relaxation and single point, in our DFT code, 2 runs (155 atoms): 199 to 264 s each on 8 vCPUs (AMD EPYC).", "single points in HSE06, DD-PBE0, HISS, with the search for lower states, in our DFT code, 2 runs (155 atoms): 583 to 633 s each on 16 vCPUs (AMD EPYC).", "HSE06 relaxation and single point, in our DFT code, 2 runs (155 atoms): 335 to 363 s each on 16 vCPUs (AMD EPYC).", "r²SCAN force constants by finite differences, in our DFT code, 3 runs (154 to 155 atoms): 139 to 593 s each on 8 vCPUs (AMD EPYC).", "rough r²SCAN relaxations of a search, in our DFT code, 2 runs (155 atoms): 218 to 302 s each on 4 vCPUs (AMD EPYC).", "the molecule O₂ in each method, in our DFT code (2 atoms): 270 s on 8 vCPUs (AMD EPYC).", "the molecule H₂ in each method, in our DFT code (2 atoms): 46 s on one H200.", "single point with r²SCAN, then GW, in our DFT code (154 atoms): 44 s on one H100.", "single point with r²SCAN, then the RPA, in our DFT code, 2 runs (155 atoms): 78 s each on one H100.", "rough r²SCAN relaxations of a search, in our DFT code (154 atoms): 11 s on one H200.", "r²SCAN relaxation and single point, in our DFT code (154 atoms): 17 s on one H200.", "single points in HSE06, DD-PBE0, HISS, with the search for lower states, in our DFT code (154 atoms): 40 s on one H200.", "HSE06 relaxation and single point, in our DFT code (154 atoms): 32 s on one H200.", "single points in r²SCAN, HSE06, DD-PBE0, HISS, with the search for lower states, in our DFT code (154 atoms): 99 s on one H200.", "single points in HSE06, with the search for lower states, in our DFT code (154 atoms): 35 s on one H200."]}